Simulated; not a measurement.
{"formula": "La3AgSiSe7", "space_group": "P6_3", "property": "point defect", "of": {"defect": "Se vacancy", "site": ["Se", "6c", 0.1125, 0.5884, 0.7249]}, "method": {"name": "DD-RSH-CAM supercell at one k-point, with the atoms held where r²SCAN left them after a search in PBEsol, and corrected for its size", "program": "VASP 6.6.1, with our DFT code for the band gap and the permittivities, and pydefect 0.10.1 for the correction", "known_error": "Seven anion vacancies' levels were 0.2 eV from measured ones on average."}, "notes": ["Only the nearest neighbours are listed, so longer bonds may be left out.", "The remaining notes are on the crystal's structure and ground state.", "r²SCAN puts Cu's and Ag's filled d levels too high, so such a compound's gap is typically 0.6 to 1.1 eV too narrow, and can close."], "caution": "Some of these results are doubtful; see the notes after them.", "values": {"host_band_gap_eV": 2.53, "stable_charges": [2, 0], "further_charges_may_be_stable": true, "transition_levels": [{"charges": "+2/0", "above_valence_band_eV": 1.39, "below_conduction_band_eV": 1.13}]}, "structure": {"cell": {"a": 10.9, "c": 6.103}, "sites": [["Ag", "2a", 0, 0, 0], ["La", "6c", 0.1247, 0.3578, 0.4606], ["Si", "2b", "1/3", "2/3", 0.8696], ["Se", "2b", "1/3", "2/3", 0.2381], ["Se", "6c", 0.0916, 0.266, 0.9745], ["Se", "6c", 0.1125, 0.5884, 0.7249]], "relaxed_in": "r²SCAN", "starting_structure": "a measured one from the Crystallography Open Database"}, "ground_state": {"method": "r²SCAN", "program": "our DFT code", "energy_above_hull_meV_per_atom": 0, "magnetic_order": "none"}, "notes_on_the_results": {"notes": ["Charges from +2 to 0 were calculated, in a supercell of 48 atoms whose images lie 10.9 Å apart. There, at one mean-value k-point, away from Γ, VASP relaxed eight defect structures with PBEsol, and then, with r²SCAN, the best at each charge that the defect held. A relaxation stops, often at its first step in the second functional, once it is predicted to gain under 4 meV more in the first or 8 meV in the second, and that gain is counted. One that runs out of steps may have up to 50 meV left. The size correction (after Kumagai and Oba) uses a static permittivity of 15.5 to 16.1 by axis. Of three sites it is on the one that is lowest at a charge of +2, by 0.61 and 0.65 eV in PBEsol. Its other charges were started only there, and on another site its levels may differ.", "VASP then ran DD-RSH-CAM on three of the defect's structures and on the perfect cell, with the atoms held. Those are the states that were stable in r²SCAN or might become so, and the hybrid hasn't tested any other charge. The valence-band top is the perfect cell's highest level, moved by r²SCAN's step from its k-point to the true top, and the gap of 2.5 eV is DD-RSH-CAM's by our DFT code. DD-RSH-CAM's share of exact exchange falls from 100% at short range to 13% at long range, which is the inverse of the crystal's electronic permittivity, and is half way between at 0.4 Å.", "As the Fermi level rises through the gap, the defect's charge goes from +2 to 0. (+2/0) lies 1.39 eV above the valence-band top and 1.13 eV below the conduction-band bottom. It takes more than one electron at once (negative U), and there the charge +1 lies 0.31 eV higher. No negative state was found to be stable in the gap.", "Counting from the valence-band top, the study from r²SCAN's energies, in HSE06's gap of 2.4 eV, has (+2/0) at 1.11 eV. That puts (+2/0) 1.25 eV below HSE06's conduction-band bottom.", "At a charge of +2, one Si atom nearby moves 1.2 Å away from the site, and then has 4 Se at 2.22 to 2.43 Å. At a charge of 0, its nearest Si (at first 2.29 Å away) moves about 0.3 Å inwards.", "Much of the conduction-band bottom lies on La, whose 4f levels r²SCAN misplaces, so the defect's levels are less sure than usual. No run was made at a negative charge, since the search stops where PBEsol shows no level of the defect's own for more electrons, so such a state isn't ruled out.", "The remaining notes are on the crystal's structure and ground state.", "Its volume ends 8% larger than in the measured structure from which it began, which is beyond the usual error."]}, "run_times": {"this_property": ["Our DFT code, r²SCAN DFPT permittivity and Born charges with their ground state (24 atoms, 45 k-points, further k-points of its own for the field's response): 64 s on 16 vCPUs (AMD EPYC).", "Our DFT code, RPA@r²SCAN dielectric matrix at one q-point with its ground state (24 atoms, 2 k-points, 2,620 empty bands, 100 eV screening cutoff): 6.3 min on 16 vCPUs (Intel Xeon).", "Our DFT code, DD-RSH-CAM single point (24 atoms, 36 k-points): 5.6 min on 32 vCPUs (Intel Xeon).", "Our DFT code, DD-RSH-CAM's screened stand-in single point with band energies (24 atoms, 36 k-points, bands at 2 k-points): 11 min on 32 vCPUs (Intel Xeon).", "Our DFT code, r²SCAN single point (24 atoms, 36 k-points): 45 s on 4 vCPUs (Intel Xeon).", "Our DFT code, HSE06 single point with band energies (24 atoms, 36 k-points, bands at 2 k-points): 6.8 min on 32 vCPUs (Intel Xeon).", "Our DFT code, r²SCAN single point with band energies (24 atoms, 45 k-points, bands at 4 k-points): 52 s on 4 vCPUs (Intel Xeon).", "Our DFT code, r²SCAN DFPT Γ-point phonons, permittivity and Born charges with their ground state (24 atoms, 45 k-points, further k-points of its own for the field's response): 3.1 min on 16 vCPUs (AMD EPYC).", "pydefect, finite-size charge corrections, 10 runs: 2 to 3 s each on 4 vCPUs (AMD EPYC), summing to 27 s.", "Its runs, timed or not, include those on the perfect crystal, and the semilocal search for the defect's structures."]}}